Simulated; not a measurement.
{"title": "Co-reactant's ligand exchange, on α-cristobalite SiO₂(101) with 4.9 single silanols per nm²: first GaMe₃ binds at O–H and loses Me as CH₄; and in this step H₂ replaces the grafted group's Me with H, releasing CH₄", "sort": "co-reactant's ligand exchange", "process": "Steps of this sort occur in a co-reactant's half-cycle of atomic layer deposition. These molecules and this surface are one of many combinations that were calculated for comparison, and need not be a working process.", "equation": "O–GaMe₂* + H₂ → O–GaHMe* + CH₄", "notation": "A star marks what is bound to the surface. The atoms before a grafted atom count the surface's hydrogens that its ligands have taken, and it may be bonded to more. Me is methyl.", "surface": "α-cristobalite SiO₂(101) with 4.9 single silanols per nm², carrying the product of O–H* + GaMe₃ → O–GaMe₂* + CH₄. Its Ga atom is bonded to one O and one OH of the face's own", "molecules": ["GaMe₃, trimethylgallium (TMGa)", "H₂, hydrogen", "CH₄, methane"], "series": [{"series": "on α-cristobalite SiO₂(101) with 4.9 single silanols per nm²: first MMe₃ binds at O–H and loses Me as CH₄; and in this step H₂ replaces the grafted group's Me with H, releasing CH₄", "what_changes": "the central atom M", "here": "Ga"}, {"series": "on α-cristobalite SiO₂(101) with 4.9 single silanols per nm²: first GaL₃ binds at O–H and loses L as HL; and in this step H₂ replaces the grafted group's L with H, releasing HL", "what_changes": "the ligand L", "here": "Me"}, {"series": "on α-cristobalite SiO₂(101) with 4.9 single silanols per nm²: first GaMe₃ binds at O–H and loses Me as CH₄; and in this step HY replaces the grafted group's Me with Y, releasing CH₄", "what_changes": "the molecule HY", "here": "H₂"}], "method": {"slab": "The slab was cut from the bulk crystal, with two sheets of tetrahedra. Its lowest layers are held at the bulk's places, and their cut bonds are capped with H. Its top was annealed with the learned potential PET-MAD-S 1.6, and r²SCAN+rVV10 then chose among several forms. The cell has r²SCAN+rVV10's own lattice constants. For this record DFT relaxed all but the 40 held atoms of the slab's 120 (GaSi₃₂C₂H₂₁O₆₄), in a periodic cell of 12.86 by 12.86 Å at 99° (1.63 nm²) that is 25 Å high. Any DFT that went into making the slab beforehand, as for its lattice constants, was done in our DFT code, another plane-wave PAW code.", "dft": "Plane-wave PAW DFT in VASP 6.6.1, with a cutoff of 500 eV, the Γ point alone, Gaussian smearing of 0.01 eV and a dipole correction. Each gas is one molecule in a box, at the same cutoff. The PAW datasets are VASP's C_GW_new, Ga_d, H_GW, O_GW_new and Si, whose projectors are applied in real space on slabs. Structures were converged on r²SCAN+rVV10's own forces, to 0.03 eV/Å unless a doubt says otherwise, by our optimiser, in which a learned potential only chooses the next point. Each energy is then a single point from a fresh start, with its total moment held at a whole number. Where a closed shell on a slab had orbitals that polarise easily, or a narrow gap, a start with opposed moments was tried too, and a triplet if that won, if the gap was narrow or, in r²SCAN+rVV10, if one atom had filled and empty levels close together. A molecule with a small gap was tried at other total moments. Other methods began from r²SCAN+rVV10's moments, and on a slab kept an open shell's total. The lowest state is given, and that search can miss a lower one. The values in HSE06-D3(BJ), rev-vdW-DF2 and RPBE are such single points on r²SCAN+rVV10's structures, and not those methods' own minima or saddles. RPBE has no dispersion term, so can put a state that dispersion binds, as it does a large adsorbed molecule, far too high. Short launches in RPBE start each run, seed its spins, and print the charges of r²SCAN+rVV10's orbitals, which they then hold still. Their energies and forces, of which VASP can warn, aren't used.", "search": "Paths were searched with the potential PET-MAD (PET-MAD-S 1.6, learned from r²SCAN without spin), with D3(BJ) added. From 2 choices of reacting atoms it relaxed 224 poses with the bonds half made, tried to climb from 32 of them to saddles, and drove the bonds from 20 other starts, and found 52 paths, repeats included. A second learned potential made 163 further searches for saddles and relaxed 200 poses of the adsorbed gas. The path that is given began as the second potential's proposal. 5 of the lowest paths were then tried in DFT. The record gives one that runs downhill from the gas if there is one, and otherwise the lowest, preferring those without side reactions. Each saddle has a negative curvature in DFT, and was followed down on both sides. A lower path, or another reaction altogether, may exist. Any barrier between the gas and the path's start wasn't searched for in DFT.", "clusters": "A value “on a cluster” is the slab's in HSE06-D3(BJ), plus the named method's less HSE06-D3(BJ)'s on C2H13GaO2Si, which is cut from each structure around the reacting atoms, with H on its 4 cut bonds. A gas is its own cluster. Those runs are PySCF's, all-electron and scalar-relativistic (X2C), with density fitting and no counterpoise correction. The functionals are in x2c-TZVPPall with added diffuse functions, and the VV10 and rVV10 terms are evaluated on densities that were converged without them. CCSD(T) is on restricted Hartree–Fock orbitals in x2c-TZVPPall, with a frozen core, and without the empty natural orbitals that MP2 and HSE06 hardly fill. MP2 adds those orbitals and the step to x2c-QZVPPall with diffuse functions, without extrapolating. Whatever the cluster leaves out, such as most of a molecule's binding by dispersion, stays the hybrid's. As a test of the cut, the change from r²SCAN+rVV10 to HSE06-D3(BJ) in the barrier differs by 0.03 eV between cluster and slab, or 2% of that value. In six other cases, ωB97M-V's values on a cluster lay a mean 0.07 eV (6%) from its values on the whole slab in our DFT code, mostly binding more, and 0.19 eV (25%) for one adsorption.", "zero_point_terms": "They are harmonic, from the vibrations of 14 atoms at and around the reacting bonds, with all the others held. Each is for r²SCAN+rVV10's own states, and needn't suit a method whose value is between others. DFT's are from central differences of 0.03 Å, which soften the turning of an X–H, so that a free H₂'s or HF's reads up to about 200i cm⁻¹. "}, "known_errors": ["This sort of step missed our check against measurements. Against 4 measured apparent activation energies, of silanes with silica's OH and of water with Al–CH₃, with zero-point terms added, r²SCAN+rVV10 was off by 0.27 eV on average (31% of their mean size), and too low in 2. On the same structures the error was 0.26 eV (30%) in HSE06-D3(BJ), 0.28 eV (33%) in rev-vdW-DF2, 0.48 eV (56%) in RPBE. Of 5 differences over 0.3 eV between those cases, r²SCAN+rVV10 had the right sign in 3, and was off by 0.45 eV (55%) on average. One reference was measured in supercritical CO₂, and one is our slope through two measured rates. No barrier of a metal precursor, or on a nitride, was checked. As a rough test of energies, one molecule's ligand exchanges in r²SCAN+rVV10 released this share of a whole cycle's measured heat, which includes the film's condensation: 72% for Al₂O₃. These checks, and any counts of repeated searches, are from calculations in our DFT code, another code. On our DFT code's structures for 81 cases, VASP's barriers and energies differed from that code's by a mean 0.016 eV in r²SCAN+rVV10 (1.4% of their mean size), by 0.009 eV or less in HSE06-D3(BJ) and RPBE (under 1%), and by 0.031 eV in rev-vdW-DF2 (3%). In the 38 quickest of 64 cases that were repeated whole, r²SCAN+rVV10's values differed by a median 0.013 eV (1%). But three of those searches ended with another path or site, and had values up to fourfold, or 1.5 eV, apart.", "In 97 random steps of this kind, searched with one potential, a second search with twice the tries found a path more than 0.1 eV lower, or one with no barrier, in 16, where barriers averaged 0.9 eV. Three slower ones hadn't ended, and neither search can find a mechanism that wasn't among its routes.", "In our DFT code, a finer k-mesh moved barriers and reaction energies by under 0.01 eV on average (under 1%), and by 0.17 eV at most.", "Energies are electronic ones, extrapolated to no smearing, with no zero-point, thermal or entropy terms and no spin–orbit coupling. They hold for this slab and coverage, and the slab's size wasn't varied for this case."], "doubts": ["Some of these results are doubtful; see the notes after them."], "reacting_bonds": {"site_and_mechanism": "at the grafted Ga, with the molecule's hydrogen going straight to the Me", "bonds_to_form": ["H122–C117", "Ga112–H121"], "bonds_to_break": ["H121–H122", "Ga112–C117"]}, "outcome": "One saddle was found on the path.", "values": [{"quantity": "barrier", "definition": "The energy of the saddle less that of the path's start.", "eV": {"r²SCAN+rVV10": 1.88, "CCSD(T) on a cluster": 2.1, "HSE06-D3(BJ)": 1.84, "rev-vdW-DF2": 1.86, "RPBE": 1.7, "ωB97M-V on a cluster": 2.07}, "agreement": "The slab's 3 methods with dispersion span 0.04 eV, or 2% of r²SCAN+rVV10's value.", "zero_point_term_to_add_eV": {"r²SCAN+rVV10": 0.03}}, {"quantity": "saddle's energy from the gas", "definition": "The energy of the saddle less that of the reactants apart. It's negative where the saddle lies below the gas's level.", "eV": {"r²SCAN+rVV10": 1.8, "CCSD(T) on a cluster": 2.02, "HSE06-D3(BJ)": 1.76, "rev-vdW-DF2": 1.79, "RPBE": 1.75, "ωB97M-V on a cluster": 1.99}, "agreement": "The slab's 3 methods with dispersion agree on the sign, and span 0.04 eV, or 2% of r²SCAN+rVV10's value. RPBE, without dispersion, has the same sign as r²SCAN+rVV10.", "zero_point_term_to_add_eV": {"r²SCAN+rVV10": 0.08}}, {"quantity": "reverse barrier", "definition": "The energy of the saddle less that of the path's end.", "eV": {"r²SCAN+rVV10": 1.82, "CCSD(T) on a cluster": 2.06, "HSE06-D3(BJ)": 1.89, "rev-vdW-DF2": 1.83, "RPBE": 1.95, "ωB97M-V on a cluster": 2.07}, "agreement": "The slab's 3 methods with dispersion span 0.07 eV, or 4% of r²SCAN+rVV10's value.", "zero_point_term_to_add_eV": {"r²SCAN+rVV10": -0.08}}, {"quantity": "largest rise", "definition": "Each method's own largest rise from one state to a later one, between the reactants and the products, among the states that it calculated. In r²SCAN+rVV10 it's from the path's start to the saddle.", "eV": {"r²SCAN+rVV10": 1.88, "CCSD(T) on a cluster": 2.1, "HSE06-D3(BJ)": 1.84, "rev-vdW-DF2": 1.86, "RPBE": 1.75, "ωB97M-V on a cluster": 2.07}, "agreement": "The slab's 3 methods with dispersion span 0.04 eV, or 2% of r²SCAN+rVV10's value.", "zero_point_term_to_add_eV": {"r²SCAN+rVV10": 0.03}}, {"quantity": "adsorption energy", "definition": "The energy of the path's start less that of the reactants apart. It's negative where the gas binds, before it reacts. Only places near the reacting sites were searched.", "eV": {"r²SCAN+rVV10": -0.07, "CCSD(T) on a cluster": -0.07, "HSE06-D3(BJ)": -0.08, "rev-vdW-DF2": -0.07, "RPBE": 0.05, "ωB97M-V on a cluster": -0.08}, "agreement": "The slab's 3 methods with dispersion agree on the sign, and span 0.01 eV. RPBE, without dispersion, has the opposite sign to r²SCAN+rVV10.", "zero_point_term_to_add_eV": {"r²SCAN+rVV10": 0.05}}, {"quantity": "reaction energy", "definition": "The energy of the products apart less that of the reactants apart. It's negative where the step releases energy. The surface after was relaxed from this path's end, and may not be in its lowest form.", "eV": {"r²SCAN+rVV10": -0.35, "CCSD(T) on a cluster": -0.37, "HSE06-D3(BJ)": -0.41, "rev-vdW-DF2": -0.31, "RPBE": -0.59, "ωB97M-V on a cluster": -0.4}, "agreement": "The slab's 3 methods with dispersion agree on the sign, and span 0.10 eV, or 29% of r²SCAN+rVV10's value. RPBE, without dispersion, has the same sign as r²SCAN+rVV10.", "zero_point_term_to_add_eV": {"r²SCAN+rVV10": 0.16}}, {"quantity": "reaction energy before anything leaves", "definition": "The energy of the path's end less that of the reactants apart.", "eV": {"r²SCAN+rVV10": -0.02, "CCSD(T) on a cluster": -0.04, "HSE06-D3(BJ)": -0.14, "rev-vdW-DF2": -0.03, "RPBE": -0.2, "ωB97M-V on a cluster": -0.08}, "agreement": "The slab's 3 methods with dispersion agree on the sign, and span 0.12 eV.", "zero_point_term_to_add_eV": {"r²SCAN+rVV10": 0.16}}, {"quantity": "desorption energy of what leaves", "definition": "The energy of the products apart less that of the path's end. It includes the surface's relaxation afterwards, and no barrier to it was searched for.", "eV": {"r²SCAN+rVV10": -0.32, "CCSD(T) on a cluster": -0.33, "HSE06-D3(BJ)": -0.27, "rev-vdW-DF2": -0.28, "RPBE": -0.38, "ωB97M-V on a cluster": -0.32}, "agreement": "The slab's 3 methods with dispersion agree on the sign, and span 0.05 eV, or 16% of r²SCAN+rVV10's value. RPBE, without dispersion, has the same sign as r²SCAN+rVV10.", "zero_point_term_to_add_eV": {"r²SCAN+rVV10": 0.0}}], "rate_constants": {"about": "log₁₀ of rates in s⁻¹ over one saddle at one site, by harmonic transition-state theory. Each takes its method's energies, and r²SCAN+rVV10's quantum vibrations of the atoms that the zero-point terms cover, with those under 50 cm⁻¹ raised to that. The spread is that of the methods with dispersion. It isn't the whole error, since tunnelling, other paths, anharmonic motion and the other atoms' entropy are left out. None is given where a barrier is too low for the theory, or from a molecule that the method binds by under 3kT. They haven't been checked against measurements, and aren't rates of growth or etching.", "tables": [{"of": "From the gas over the saddle. It's for a free site and an ideal gas at 1 Torr, and holds while adsorbed molecules mostly desorb again. None is given where they would mostly fill the site.", "rates": [{"celsius": 100, "log10_per_second": {"r²SCAN+rVV10": -20.4, "CCSD(T) on a cluster": -23.4, "HSE06-D3(BJ)": -19.9, "rev-vdW-DF2": -20.3, "RPBE": -19.7, "ωB97M-V on a cluster": -23.0}, "spread_in_decades": 3.5}, {"celsius": 200, "log10_per_second": {"r²SCAN+rVV10": -15.2, "CCSD(T) on a cluster": -17.6, "HSE06-D3(BJ)": -14.7, "rev-vdW-DF2": -15.1, "RPBE": -14.6, "ωB97M-V on a cluster": -17.2}, "spread_in_decades": 2.9}, {"celsius": 300, "log10_per_second": {"r²SCAN+rVV10": -11.8, "CCSD(T) on a cluster": -13.7, "HSE06-D3(BJ)": -11.4, "rev-vdW-DF2": -11.7, "RPBE": -11.3, "ωB97M-V on a cluster": -13.5}, "spread_in_decades": 2.3}, {"celsius": 400, "log10_per_second": {"r²SCAN+rVV10": -9.4, "CCSD(T) on a cluster": -11.0, "HSE06-D3(BJ)": -9.1, "rev-vdW-DF2": -9.3, "RPBE": -9.0, "ωB97M-V on a cluster": -10.8}, "spread_in_decades": 1.9}]}]}, "notes": ["A separate search over sites and conformers found no product of this equation alone that lies more than 0.05 eV below this path's.", "HSE06-D3(BJ)'s exact exchange is on VASP's coarser grid (PRECFOCK = Fast). "], "states": {"about": "All of these are r²SCAN+rVV10's, unless a key names another method. An atom's number is its place in the cell, and a bonded neighbour is any atom within about 1.3 times the sum of the covalent radii, which at a saddle can be a mere contact. Energies count from the surface before the step, with any arriving gas far away. An imaginary wavenumber is from DFT's curvature along a direction that the optimiser's model gave, so its size is roughly a lower limit. Stiff vibrations are the harmonic ones above 1300 cm⁻¹, of the atoms around the reacting bonds alone. A slab's gap and edges are those of the whole thin slab at its k-points, surface states and underside included, so they aren't the material's own. Where a molecule has no bound empty level, its LUMO is a state of its box. The dipole is the whole cell's, and is positive where its positive end is on top. Bader's charges are from VASP's smooth valence density, in basins that critic2 found, and in tests lay up to 0.23 e from those of our DFT code (about 6% of Si's, and 10% of H's). ", "in_order": [{"state": "the surface before the step", "is": "a minimum", "lengths_Å": {"Ga112–C117": 1.95}, "bonded_neighbours_Å": {"Ga112": "O98 1.88, O104 2.24, C113 1.95, C117 1.95", "C117": "H118 1.09, H120 1.09, H119 1.09, Ga112 1.95"}, "bader_charges_e": {"Ga112": 1.48, "C117": -0.31}, "gap_eV": {"r²SCAN+rVV10": 5.27, "HSE06-D3(BJ)": 6.05}, "band_edges_from_the_vacuum_eV": {"r²SCAN+rVV10": {"highest_filled": -6.75, "lowest_empty": -1.49}, "HSE06-D3(BJ)": {"highest_filled": -7.37, "lowest_empty": -1.32}}, "dipole_e_Å": 0.03}, {"state": "the arriving gas", "is": "a molecule of H₂", "lengths_Å": {"H121–H122": 0.74}, "stiff_vibrations_per_cm": [4388], "bonded_neighbours_Å": {"H121": "H122 0.74", "H122": "H121 0.74"}, "bader_charges_e": {"H121": 0.0, "H122": 0.0}, "homo_lumo_gap_eV": {"r²SCAN+rVV10": 10.86, "HSE06-D3(BJ)": 11.46}}, {"state": "the path's start", "is": "a minimum", "energy_eV": -0.07, "lengths_Å": {"H122–C117": 4.33, "Ga112–H121": 3.46, "H121–H122": 0.75, "Ga112–C117": 1.95}, "bonded_neighbours_Å": {"Ga112": "O98 1.88, O104 2.23, C113 1.94, C117 1.95", "C117": "H118 1.09, H120 1.09, H119 1.09, Ga112 1.95", "H121": "H122 0.75", "H122": "H121 0.75"}, "bader_charges_e": {"Ga112": 1.48, "C117": -0.32, "H121": 0.01, "H122": -0.01, "sum over the atoms from the gas": 0.0}, "gap_eV": {"r²SCAN+rVV10": 5.31, "HSE06-D3(BJ)": 6.1}, "dipole_e_Å": 0.03}, {"state": "the saddle", "is": "a saddle", "energy_eV": 1.8, "lengths_Å": {"H122–C117": 1.5, "Ga112–H121": 1.75, "H121–H122": 1.1, "Ga112–C117": 2.15}, "angles_deg": {"H121–H122–C117": 162, "Ga112–C117–H122": 50, "H122–H121–Ga112": 66, "C117–Ga112–H121": 82}, "imaginary_wavenumber_per_cm": 1463, "bonded_neighbours_Å": {"Ga112": "H122 1.65, H121 1.75, O98 1.83, C113 1.93, C117 2.15", "C117": "H118 1.09, H120 1.09, H119 1.10, Ga112 2.15", "H121": "Ga112 1.75", "H122": "Ga112 1.65"}, "bader_charges_e": {"Ga112": 1.46, "C117": -0.45, "H121": -0.34, "H122": 0.18}, "gap_eV": {"r²SCAN+rVV10": 5.15, "HSE06-D3(BJ)": 5.86}, "dipole_e_Å": 0.22, "other_bonds_since_the_reactants": "O104–Ga112 parted"}, {"state": "the path's end", "is": "a minimum", "energy_eV": -0.02, "lengths_Å": {"H122–C117": 1.09, "Ga112–H121": 1.54, "H121–H122": 2.45, "Ga112–C117": 2.97}, "bonded_neighbours_Å": {"Ga112": "H121 1.54, O98 1.84, C113 1.93", "C117": "H118 1.09, H120 1.09, H119 1.09, H122 1.09", "H121": "Ga112 1.54", "H122": "C117 1.09"}, "bader_charges_e": {"Ga112": 1.37, "C117": 0.04, "H121": -0.33, "H122": -0.02}, "gap_eV": {"r²SCAN+rVV10": 5.84, "HSE06-D3(BJ)": 6.7}, "dipole_e_Å": 0.22, "other_bonds_since_the_reactants": "O104–Ga112 parted"}, {"state": "the surface after the step", "is": "a minimum", "lengths_Å": {"Ga112–H121": 1.56}, "stiff_vibrations_per_cm": [1446, 1449, 1935, 3026, 3113, 3119, 3637], "bonded_neighbours_Å": {"Ga112": "H121 1.56, O98 1.84, O104 2.18, C113 1.94", "H121": "Ga112 1.56"}, "bader_charges_e": {"Ga112": 1.46, "H121": -0.39}, "gap_eV": {"r²SCAN+rVV10": 5.57, "HSE06-D3(BJ)": 6.41}, "band_edges_from_the_vacuum_eV": {"r²SCAN+rVV10": {"highest_filled": -7.01, "lowest_empty": -1.44}, "HSE06-D3(BJ)": {"highest_filled": -7.66, "lowest_empty": -1.25}}, "dipole_e_Å": 0.04}, {"state": "the leaving gas", "is": "a molecule of CH₄", "lengths_Å": {"H122–C117": 1.09}, "bonded_neighbours_Å": {"C117": "H122 1.09, H119 1.09, H118 1.09, H120 1.09", "H122": "C117 1.09"}, "bader_charges_e": {"C117": 0.04, "H122": -0.03}, "homo_lumo_gap_eV": {"r²SCAN+rVV10": 9.68, "HSE06-D3(BJ)": 10.15}}]}, "structures": {"about": "Positions in Å of the reacting groups and the atoms that hold them, with the vacuum along +z. The slab is periodic in its plane, so two bonded atoms may be printed a cell apart. The minima and saddles are r²SCAN+rVV10's.", "the path's start": "O98 1.46 11.50 13.80; O104 4.64 11.39 14.07; Ga112 2.72 11.36 15.19; C113 2.81 9.53 15.84; C117 2.95 13.10 16.04; H118 3.70 13.03 16.83; H119 3.29 13.85 15.32; H120 2.02 13.47 16.48; H121 -0.69 11.99 15.15; H122 -1.26 12.19 15.58", "the saddle": "O98 1.27 11.46 13.77; O104 4.80 11.50 14.19; Ga112 1.61 10.77 15.43; C113 2.28 8.99 15.80; C117 2.41 12.45 16.50; H118 2.80 12.16 17.48; H119 3.24 12.55 15.80; H120 1.93 13.43 16.57; H121 0.16 11.22 16.30; H122 1.01 11.89 16.49", "the path's end": "O98 1.18 11.42 13.79; O104 4.89 11.49 14.19; Ga112 0.95 10.72 15.47; C113 2.07 9.19 15.85; C117 2.81 12.77 16.52; H118 3.41 12.33 17.32; H119 3.06 12.28 15.58; H120 3.05 13.83 16.42; H121 -0.24 11.42 16.17; H122 1.75 12.70 16.79"}, "notes_on_the_results": {"doubts": ["The products apart lie below the path's end, so the surface or the molecule has rearranged, and the desorption energy is no plain binding energy."]}, "run_times": ["search for the lowest product with the learned potential PET-MAD and D3(BJ), 2 runs (122 to 125 atoms): 349 to 633 s each on 16 vCPUs (AMD EPYC, Intel Xeon).", "first guesses at the step's saddles with the learned potential PET-MAD and D3(BJ), 2 runs (122 to 125 atoms): 324 to 458 s each on 16 vCPUs (AMD EPYC, Intel Xeon).", "relaxations with a learned potential, and not DFT, 3 runs (117 to 122 atoms): 15 to 46 s each on one shared H100.", "checks of the proposed structures with the learned potential PET-MAD and D3(BJ), 3 runs (122 to 125 atoms): 43 to 142 s each on 8 vCPUs (AMD EPYC).", "search for the step's paths with the learned potential PET-MAD and D3(BJ) (122 atoms): 3,212 s on 16 vCPUs (AMD EPYC).", "searches for saddles and their ends with a learned potential, and not DFT, 3 runs (122 atoms): 40 to 101 s each on one shared H100.", "single points of a molecule or a capped cluster in HSE06-D3(BJ), ωB97M-V, r²SCAN+rVV10, in a triple-zeta basis, in PySCF, 7 runs (2 to 19 atoms): 5 to 136 s each on 8 vCPUs (AMD EPYC, Intel Xeon).", "CCSD(T) of a molecule or a capped cluster in a triple-zeta basis, with MP2 in a quadruple-zeta one, in PySCF, 4 runs (17 to 19 atoms): 197 to 507 s each on 16 vCPUs (AMD EPYC, Intel Xeon).", "CCSD(T) of a molecule or a capped cluster in a triple-zeta basis, with MP2 in a quadruple-zeta one, in PySCF, 3 runs (2 to 14 atoms): 5 to 110 s each on 8 vCPUs (AMD EPYC, Intel Xeon)."]}